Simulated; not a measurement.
{"material": "amorphous SiO₂/largely crystalline HfO₂ with an oxide layer of 75% Tm and 25% In", "family": "dipole layers between amorphous silica and largely crystalline hafnia", "design": {"dopant": "Tm", "codopant": "In", "share": 25}, "added_cations_1e14_per_cm2": {"In": 1.81, "Tm": 5.44}, "method": "Learned potentials made this structure. NEP89 quenched the two films, and PET-MAD relaxed them, and then, with every mass set to 25 u, melted the middle of the stack at 5000 K, held it at 3200 K for 4.5 ps, cooled it to 1400 K in 9 ps and then to 100 K, and relaxed it. r²SCAN in our DFT code at 500 eV (PAW, Γ point, dipole correction) then relaxed it for up to 12 steps, towards 0.12 eV/Å. Atoms tagged 0 stayed where the potentials put them, and those tagged 2 moved as one body. The undoped stacks' and crystalline oxides' values were calculated beforehand in our DFT code, with the same PAW files. A threshold shift is the vacuum step of a blank, which is the same stack with a layer of HfO₂, less this stack's. The learned potential is poor for open 4f shells, so it melted Lu in place of Tm, and only the DFT relaxation tells the two apart. There Tm is trivalent, with its 4f electrons held in the core, so their levels are left out of the gap.", "check_against_measurements": "This method missed its check: for six elements, differences between mean shifts were 0.32 V off, where 0.25 was allowed and predicting no change gives 0.44. That supports a large change's direction, and not its size. The other quantities are unchecked. No measured shift was compared for In. No measured shift was compared for Tm.", "limits": "There is no silicon channel, gate metal or fixed charge, and the layer was put at the interface by hand. The potentials have no explicit long-range electrostatics. PET-MAD's energies favour large dipoles more than r²SCAN's do, so it probably exaggerates differences between layers. The slab's free faces can set its gap. The melt's height is fixed by an assumed volume for each oxide, which the added thickness mostly repeats.", "note": "This is one small glass. Its step scatters from glass to glass by 0.6 to 1.2 V, depending on the layer, so only the mean of many is a prediction. A state's shares are as our DFT code divides it among the atoms, and another division would give other shares.", "caution": "Some of these results are doubtful; see the notes after them.", "zero_of_the_shifts": "The blank only adds HfO₂ to HfO₂, which should shift nothing, yet its vacuum step lies 0.26 ± 0.05 V from that of the stack with no layer, for an unknown cause. So the zero of these shifts is unsure by about that much, and those from the blank were mostly more negative than the measured ones. This layer's mean shift is negative from the blank and positive from the stack with no layer, so the calculation doesn't show which way it moves a threshold.", "threshold_shift_of_all_cells_V": {"mean": -0.171, "standard_error": 0.075, "cells": 128, "mean_from_the_stack_with_no_layer": 0.094}, "r2SCAN": {"vacuum_step_hafnia_less_silica_eV": -0.478, "slab_gap_eV": 4.058, "highest_filled_state_shares": {"Si": 0.04, "O": 0.94, "Hf": 0.0, "In": 0.01, "Tm": 0.0}, "lowest_empty_state_shares": {"Si": 0.06, "O": 0.56, "Hf": 0.03, "In": 0.33, "Tm": 0.03}, "threshold_shift_V": 0.082, "largest_force_left_eV_per_angstrom": 0.428, "dopants": {"In": {"effective_coordination_number": 4.55, "oxygen_bond_angstrom": 2.084, "share_of_its_oxygens_on_Si": 0.78, "share_of_its_oxygens_on_Hf": 0.11}, "Tm": {"effective_coordination_number": 5.45, "oxygen_bond_angstrom": 2.22, "share_of_its_oxygens_on_Si": 0.63, "share_of_its_oxygens_on_Hf": 0.5}}, "Si_O_Si_bridges": 39, "oxygens_on_one_Si": 18, "O_O_bonds": 0}, "structure_from_the_learned_potentials": {"cell_angstrom": [10.5, 10.5, 30.0], "elements": "Si O O Si Si Si Si O O Si Si O Si O O O O O O Si O O Si O O O O Si O Si O Si O O O O O O Si O O O Si O Si O Si Si O Si O Si Si O O Si O O O O O O O Si O Si O O O O O O O O O O Hf O O O O O O Hf Hf O Hf Hf Hf Hf O Hf O O Hf Hf Hf O O O O O O Hf Hf O O O O O O O Hf O O Hf O O O O O Hf O Hf O O O O O O O Hf O Hf O Hf Hf O O O Hf O Hf Hf O O In O O Tm Tm O In Tm Tm O Tm O O O O O O Tm", "tags": "11100111110010101000110110011010100010101011100001110010100110110111010111121121121111111211121121112122112111212211122121112212122112112111221111111111111111111111", "positions_angstrom": [[5.022, 10.415, 13.392], [4.233, 0.969, 12.298], [3.513, 7.588, 11.201], [3.596, 3.694, 6.614], [5.059, 10.08, 8.434], [7.687, 3.91, 12.188], [1.975, 7.324, 11.433], [6.587, 7.76, 12.217], [10.227, 10.152, 12.35], [1.749, 7.853, 14.566], [6.963, 6.134, 8.201], [6.933, 4.547, 8.492], [0.562, 9.857, 10.96], [4.485, 0.013, 5.223], [4.644, 0.403, 14.964], [4.47, 0.942, 7.737], [0.936, 3.038, 13.654], [0.477, 1.61, 7.88], [4.698, 9.013, 7.286], [1.615, 8.083, 7.072], [4.385, 1.267, 17.268], [10.18, 5.76, 9.346], [4.222, 6.594, 6.566], [0.061, 4.029, 11.406], [7.976, 3.341, 10.721], [10.227, 4.294, 7.223], [6.672, 10.283, 8.6], [3.487, 0.569, 10.841], [4.921, 2.908, 15.1], [5.058, 1.201, 6.22], [6.404, 3.335, 12.903], [3.952, 9.093, 5.822], [10.189, 10.491, 9.755], [4.401, 7.62, 5.286], [2.312, 8.982, 5.863], [0.42, 6.954, 7.0], [0.721, 7.256, 15.728], [8.428, 6.353, 7.498], [4.231, 3.195, 9.665], [5.656, 6.439, 7.309], [1.992, 0.114, 11.299], [4.059, 3.789, 8.161], [1.423, 3.148, 15.279], [4.132, 4.178, 10.922], [7.148, 3.205, 9.358], [4.502, 2.638, 5.77], [7.608, 0.792, 7.701], [0.862, 3.185, 7.698], [8.03, 2.126, 8.572], [7.603, 6.963, 11.202], [10.199, 9.631, 17.307], [0.727, 4.839, 10.178], [9.959, 5.845, 7.739], [2.048, 3.235, 6.597], [8.877, 7.904, 11.374], [10.395, 0.1, 8.134], [6.982, 6.848, 9.679], [1.39, 3.783, 9.124], [3.802, 5.15, 5.965], [4.326, 10.018, 9.899], [3.256, 1.928, 10.026], [8.996, 0.065, 7.272], [1.547, 7.471, 13.027], [5.322, 1.591, 15.935], [0.916, 9.347, 7.873], [10.353, 4.141, 12.995], [5.726, 2.535, 9.688], [1.732, 5.816, 10.927], [6.688, 1.162, 6.385], [1.003, 8.346, 10.635], [2.917, 7.122, 7.481], [7.768, 5.513, 11.972], [3.403, 8.056, 21.159], [1.702, 3.424, 20.12], [9.334, 0.875, 14.851], [6.778, 0.32, 24.777], [0.375, 4.049, 18.427], [3.994, 5.626, 20.097], [8.708, 6.096, 23.137], [3.414, 3.841, 17.953], [8.92, 1.454, 17.513], [9.972, 4.056, 22.395], [4.438, 3.03, 20.209], [6.954, 10.066, 19.65], [8.4, 10.153, 16.288], [6.579, 0.002, 13.141], [3.078, 2.077, 18.793], [2.871, 9.282, 19.531], [0.268, 2.447, 21.481], [5.306, 5.896, 23.646], [7.841, 4.886, 15.35], [5.68, 2.261, 21.736], [4.751, 5.785, 17.03], [3.618, 9.488, 23.605], [5.176, 7.309, 20.272], [10.336, 5.986, 21.857], [7.644, 7.674, 22.43], [3.553, 0.552, 20.51], [0.1, 3.567, 16.126], [1.155, 2.238, 18.033], [6.69, 4.898, 24.62], [6.36, 6.43, 18.91], [0.41, 7.597, 22.901], [5.538, 9.939, 23.586], [8.333, 5.943, 19.193], [1.298, 5.792, 17.907], [7.452, 2.763, 22.687], [6.66, 8.553, 20.904], [7.113, 4.264, 19.918], [6.091, 6.312, 21.85], [2.03, 2.56, 22.521], [10.174, 5.282, 19.948], [2.782, 0.631, 22.349], [6.104, 7.967, 23.757], [0.854, 8.544, 19.798], [5.193, 4.588, 18.735], [7.244, 9.606, 17.786], [6.423, 0.352, 21.969], [4.664, 4.183, 22.623], [6.914, 1.262, 15.921], [3.552, 6.628, 24.148], [3.066, 4.304, 21.422], [2.192, 0.174, 18.215], [10.49, 0.655, 18.714], [8.587, 9.354, 23.048], [9.931, 0.888, 22.492], [6.358, 3.459, 17.446], [8.943, 2.484, 24.726], [8.955, 7.271, 20.815], [1.879, 5.722, 22.114], [4.498, 1.374, 23.173], [7.792, 2.763, 18.763], [2.544, 8.208, 17.663], [8.22, 1.012, 23.607], [0.953, 0.61, 20.567], [10.241, 9.488, 21.648], [8.344, 4.139, 23.822], [9.675, 2.49, 19.736], [8.98, 10.186, 20.007], [9.161, 6.959, 17.64], [2.502, 7.755, 22.904], [1.497, 9.686, 22.653], [0.497, 7.805, 17.912], [2.841, 5.909, 16.596], [3.152, 7.282, 15.141], [2.483, 4.353, 15.383], [0.644, 0.627, 13.933], [4.247, 9.045, 13.446], [4.824, 9.006, 19.158], [5.797, 4.774, 15.47], [8.589, 2.832, 15.556], [1.924, 1.578, 15.379], [4.698, 7.193, 12.767], [8.206, 9.235, 12.892], [9.197, 6.493, 15.314], [4.777, 5.413, 13.728], [3.008, 10.156, 16.291], [8.9, 3.374, 13.215], [10.302, 5.5, 13.784], [6.568, 1.539, 19.801], [8.912, 4.332, 17.946], [1.655, 9.476, 14.761], [8.472, 8.552, 14.951], [4.392, 3.507, 12.872]]}, "structure_after_r2SCAN": {"cell_angstrom": [10.5, 10.5, 30.0], "elements": "Si O O Si Si Si Si O O Si Si O Si O O O O O O Si O O Si O O O O Si O Si O Si O O O O O O Si O O O Si O Si O Si Si O Si O Si Si O O Si O O O O O O O Si O Si O O O O O O O O O O Hf O O O O O O Hf Hf O Hf Hf Hf Hf O Hf O O Hf Hf Hf O O O O O O Hf Hf O O O O O O O Hf O O Hf O O O O O Hf O Hf O O O O O O O Hf O Hf O Hf Hf O O O Hf O Hf Hf O O In O O Tm Tm O In Tm Tm O Tm O O O O O O Tm", "tags": "11100111110010101000110110011010100010101011100001110010100110110111010111121121121111111211121121112122112111212211122121112212122112112111221111111111111111111111", "positions_angstrom": [[5.179, 10.611, 13.055], [4.288, 1.25, 12.168], [3.733, 7.322, 11.002], [3.596, 3.694, 6.614], [5.059, 10.08, 8.434], [7.753, 4.085, 12.169], [2.18, 7.276, 11.248], [6.767, 7.706, 12.269], [10.348, 10.027, 12.281], [1.982, 8.063, 14.307], [6.963, 6.134, 8.201], [6.933, 4.547, 8.492], [0.668, 9.803, 10.892], [4.485, 0.013, 5.223], [4.955, 0.323, 14.7], [4.47, 0.942, 7.737], [1.04, 2.991, 13.448], [0.477, 1.61, 7.88], [4.698, 9.013, 7.286], [1.615, 8.083, 7.072], [4.733, 1.091, 17.03], [10.167, 5.777, 9.34], [4.222, 6.594, 6.566], [0.03, 3.936, 11.278], [7.826, 3.314, 10.781], [10.227, 4.294, 7.223], [6.672, 10.283, 8.6], [3.504, 0.651, 10.798], [5.22, 2.839, 14.941], [5.058, 1.201, 6.22], [6.401, 3.957, 12.98], [3.952, 9.093, 5.822], [10.249, 10.489, 9.753], [4.401, 7.62, 5.286], [2.312, 8.982, 5.863], [0.42, 6.954, 7.0], [1.112, 7.25, 15.436], [8.428, 6.353, 7.498], [4.185, 3.18, 9.658], [5.656, 6.439, 7.309], [2.03, 0.168, 11.326], [4.059, 3.789, 8.161], [1.717, 3.126, 15.022], [4.059, 4.099, 10.964], [7.104, 3.191, 9.354], [4.502, 2.638, 5.77], [7.608, 0.792, 7.701], [0.862, 3.185, 7.698], [8.03, 2.126, 8.572], [7.717, 7.028, 11.101], [10.562, 9.524, 17.089], [0.71, 4.835, 10.14], [9.959, 5.845, 7.739], [2.048, 3.235, 6.597], [8.91, 8.073, 11.118], [10.395, 0.1, 8.134], [6.954, 6.865, 9.663], [1.39, 3.783, 9.124], [3.802, 5.15, 5.965], [4.328, 10.049, 9.901], [3.178, 1.919, 9.883], [8.996, 0.065, 7.272], [1.817, 7.52, 12.835], [5.639, 1.486, 15.709], [0.916, 9.347, 7.873], [10.423, 4.102, 12.864], [5.678, 2.52, 9.655], [1.717, 5.79, 10.899], [6.688, 1.162, 6.385], [1.25, 8.364, 10.473], [2.917, 7.122, 7.481], [8.124, 5.602, 11.787], [3.805, 7.922, 20.865], [2.092, 3.377, 19.826], [9.643, 0.978, 14.706], [7.184, 0.246, 24.485], [0.837, 4.028, 18.115], [4.392, 5.509, 19.799], [9.114, 6.022, 22.845], [3.871, 3.586, 17.651], [9.276, 1.4, 17.329], [10.378, 3.982, 22.104], [4.798, 2.918, 19.96], [7.346, 10.009, 19.423], [8.765, 10.167, 16.079], [6.72, 0.233, 12.715], [3.431, 1.925, 18.556], [3.282, 9.152, 19.245], [0.676, 2.372, 21.21], [5.712, 5.822, 23.354], [8.187, 4.988, 15.225], [6.073, 2.216, 21.467], [4.988, 5.702, 16.769], [4.024, 9.414, 23.313], [5.591, 7.19, 19.96], [10.744, 5.912, 21.557], [8.05, 7.6, 22.139], [3.95, 0.402, 20.236], [0.467, 3.548, 15.946], [1.518, 2.15, 17.781], [7.096, 4.824, 24.328], [6.748, 6.311, 18.575], [0.816, 7.523, 22.609], [5.944, 9.865, 23.294], [8.714, 5.865, 18.893], [1.787, 5.682, 17.42], [7.858, 2.689, 22.395], [7.046, 8.46, 20.612], [7.529, 4.215, 19.725], [6.49, 6.234, 21.562], [2.436, 2.485, 22.23], [10.663, 5.325, 19.589], [3.188, 0.557, 22.057], [6.51, 7.893, 23.465], [1.238, 8.454, 19.548], [5.509, 4.452, 18.419], [7.614, 9.576, 17.562], [6.829, 0.278, 21.677], [5.07, 4.109, 22.331], [7.23, 1.187, 15.683], [3.958, 6.554, 23.857], [3.458, 4.22, 21.143], [2.536, 0.05, 17.96], [10.877, 0.573, 18.461], [8.993, 9.28, 22.756], [10.337, 0.814, 22.2], [6.835, 3.428, 17.171], [9.349, 2.409, 24.434], [9.32, 7.172, 20.519], [2.285, 5.648, 21.822], [4.904, 1.3, 22.881], [8.211, 2.711, 18.632], [2.91, 8.103, 17.389], [8.626, 0.938, 23.315], [1.37, 0.563, 20.289], [10.647, 9.41, 21.377], [8.75, 4.065, 23.53], [10.058, 2.426, 19.52], [9.363, 10.122, 19.77], [9.559, 6.88, 17.35], [2.908, 7.681, 22.612], [1.903, 9.612, 22.361], [0.901, 7.685, 17.686], [3.24, 6.054, 16.007], [3.5, 7.828, 14.894], [2.784, 4.331, 14.917], [0.871, 0.769, 13.611], [4.335, 9.306, 12.8], [5.206, 8.872, 18.855], [6.157, 4.74, 15.228], [8.879, 2.892, 15.555], [2.306, 1.618, 15.056], [4.786, 7.345, 12.722], [8.292, 9.352, 12.7], [9.496, 6.589, 15.084], [4.67, 5.687, 13.941], [3.304, 10.076, 15.993], [8.937, 3.428, 13.159], [10.55, 5.481, 13.591], [6.924, 1.482, 19.551], [9.324, 4.234, 17.708], [1.739, 9.631, 14.538], [8.707, 8.621, 14.718], [4.306, 3.684, 12.979]]}, "notes_on_the_results": {"known_limit": "Where our DFT code holds a lanthanide's 4f shell in the core, it uses pslibrary's PAW files with an added f projector. That projector was set by agreement with VASP, so a repeat in VASP isn't wholly independent. "}, "run_times": ["melt and quench of 2 cells with the learned potential PET-MAD, 64 runs (164 atoms): 2,062 to 6,628 s each on 4 vCPUs (AMD EPYC, Intel Xeon).", "r²SCAN relaxation in our DFT code, 128 runs (164 atoms): 166 to 1,168 s each on 16 vCPUs (AMD EPYC, Intel Xeon).", "HSE06 single point in our DFT code, 4 runs (164 atoms): 522 to 1,091 s each on 16 vCPUs (AMD EPYC, Intel Xeon)."]}